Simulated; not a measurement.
{"formula": "Ta2Se3", "space_group": "P2_1/m", "property": "dilute substitutional solute", "of": {"solute": "Cu"}, "method": {"name": "r²SCAN supercell, relaxed in a fixed cell and corrected for its strain", "program": "dft", "known_error": "In pure non-magnetic metals, plain r²SCAN missed 22 measured heats of solution by 0.13 eV on average and up to 0.5, 32 changes of volume by 0.6 Å³ and up to 3.8, with transition metals' the worst, and 18 bindings with a vacancy by 0.07 eV and up to 0.2, and all three heats at saturation were 0.3 to 0.7 eV too high; no compound was checked."}, "notes": ["One atom of Cu took the place of one of Ta or Se in a supercell of 60 atoms that repeats every 10.0 Å, and the atoms were relaxed in the fixed cell. Each of five unlike sites was calculated.", "An element's sites are numbered in the order in which the structure lists them.", "The values leave out spin–orbit coupling.", "The remaining notes are on the crystal's structure and ground state.", "A real form can lie above another if it is made at high pressure or temperature. DFT can also misrank two forms, as r²SCAN puts rutile above anatase, and hcp Co above bcc."], "caution": "The crystal's structure or ground state is in some doubt; see the notes after the results.", "structure": {"cell": {"a": 6.608, "b": 3.427, "c": 9.282, "beta": 104.54}, "sites": [["Ta", "2e", 0.1141, 0.25, 0.1331], ["Ta", "2e", 0.3245, 0.25, 0.5008], ["Se", "2e", 0.5251, 0.25, 0.2953], ["Se", "2e", 0.729, 0.25, 0.0125], ["Se", "2e", 0.9666, 0.25, 0.6579]], "relaxed_in": "r²SCAN", "starting_structure": "a calculated one from the Materials Project"}, "values": {"heat_of_solution_from_its_element_eV": null, "heat_of_solution_at_saturation_eV": null, "change_of_volume_Å3_per_solute_atom": null}, "ground_state": {"method": "r²SCAN", "program": "dft", "energy_above_hull_meV_per_atom": 19, "magnetic_order": "none"}, "notes_on_the_results": {"notes": ["With the Cu on Se2, a check fails. The crystal itself has a lower form, into which the defect lets it relax. With the atom put back, the supercell of 60 atoms relaxes to 5 meV per atom under the crystal, or 0.28 eV in all. There Ta has moved furthest, by 0.26 Å, and to within 0.1 Å the space group is P2_1/m. In a metal, so small a gain may come from the sampling of k-points. So the numbers below are only as calculated, and none counts as a value.", "Its heat of solution on Ta2 is 0.93 eV, counted from fcc Cu (space group Fm-3m). That is for the growth of the host that favours the solute most, with a chemical potential, counted from the element at 0 K, of −0.20 eV for Ta, in equilibrium with solid Ta₇Se₁₂ (structure by analogy) and solid Ta₃Se₄ (structure by analogy). The heat would be 1.16 eV on Ta1, 1.65 eV on Se1, 1.80 eV on Se2 and 2.10 eV on Se3, in the growth that favours each. None of the compounds of Cu that were calculated would form first in that growth, so the heat at saturation is the same. The higher the heat at saturation, the less dissolves.", "With the Cu on Ta2, relaxing moves the nearest atoms: 5 Se by between 0.17 Å inwards and 0.03 Å outwards; 2 Ta by 0.14 Å outwards. The Cu ends 0.26 Å off the site, and as nearest neighbours has 5 Se at 2.36 to 2.94 Å and 2 Ta at 2.86 Å. By the cell's stress and the host's bulk modulus, each atom of Cu would swell the crystal by 3.0 Å³, or 15% of a mean atom's volume. The solute is set against the supercell relaxed without it, which lies 0.15 eV under the undistorted crystal. The Cu has next to no moment.", "On Ta1 the Cu would change the volume by +0.3 Å³, and has 6 Se at 2.32 to 3.13 Å and 2 Ta at 2.92 Å. On Se1 it would change the volume by −4.3 Å³, and has 3 Se at 2.58 to 2.99 Å and 4 Ta at 2.76 to 2.79 Å.", "With the Cu on Se3, a check fails. The crystal itself has a lower form, into which the defect lets it relax. With the atom put back, the supercell of 60 atoms relaxes to 5 meV per atom under the crystal, or 0.28 eV in all. There Ta has moved furthest, by 0.26 Å, and to within 0.1 Å the space group is P2_1/m. In a metal, so small a gain may come from the sampling of k-points. That bears only on a much dearer site's figure.", "No site between the atoms was calculated. Each cell was relaxed again after the Cu had been pushed 0.3 Å off its place, so that no symmetry could hold it. That lowered the cell's energy by 0.17 eV for the lone Cu on Se2 and 0.14 eV for the lone Cu on Se3, and the results above are for those forms. That relaxation also gained 0.02 eV for the lone Cu on Ta2, 0.06 eV for the lone Cu on Ta1 and 0.08 eV for the lone Cu on Se1, but a later run or check failed there, so the results above leave that out. A lower form may still have been missed. Zero-point motion and the entropy of vibrations are left out.", "The remaining notes are on the crystal's structure and ground state.", "Another structure of this formula, one built by analogy with a form of Nb₂Te₃, in space group C2/m, lies 6 meV per atom below the crystal."]}, "run_times": {"this_property": ["Choice of a supercell: 3 s on 16 vCPUs (AMD EPYC).", "r²SCAN single point (10 atoms, 720 k-points): 18 s on 16 vCPUs (AMD EPYC).", "r²SCAN single point, 32 runs: from 15 s (10 atoms, 720 k-points) to 5.6 min (60 atoms, 120 k-points) on 16 vCPUs (AMD EPYC), summing to 1.7 h.", "r²SCAN relaxation in a fixed cell, 20 runs (60 atoms, 18 k-points): from 72 s (7 steps) to 3.4 min (13 steps) on 16 vCPUs (AMD EPYC), summing to 45 min.", "Together these used 40 vCPU-hours.", "Its runs, timed or not, include those on the perfect crystal, but not any shared ones behind its elements' energies and its competing phases."]}}